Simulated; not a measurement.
{"formula": "La4Ir", "space_group": "I4_1/amd", "property": "orbital make-up of the electronic states", "method": {"name": "r²SCAN, with Löwdin's projections of the states", "program": "our DFT code", "known_error": "In our tests on 61 crystals, our DFT code and VASP agreed within 0.05 eV on a centre and 1 point on a share nine times in ten, but another choice of orbitals often changes a share by 10 to 60% of itself, and typically moves a centre by 0.1 eV, or by 0.3 for an early metal's d and 0.7 for a metal's p."}, "notes": ["Our DFT code projects the states on free atoms' orbitals, made orthogonal by Löwdin's method, and our own script averages over energy, so counts and shares are approximate.", "A shell's centre is the mean energy of the middle 80% of its filled states, over all its element's atoms, and its marks are the means around their 10% and 90% points. Its count includes its share of the bonds, so a formally empty shell has one too.", "Energies are from the Fermi level, and states are counted down to −12 eV, or −17 for La 5d. A shell may have gaps between its marks, so its centre is a mean and needn't be a level. Weight in a distant band can pull a mark far out, and the centre too.", "Densities of states are of both spins, and are converged to about 5%, except beside narrow peaks and in dips. Those at the Fermi level are averaged over about 0.1 eV, so beside a steep edge they take in its tail.", "The rest of the states lies in shells that aren't named, such as most elements' outer s, or in no orbital, as between the atoms. Most metals' empty p shells aren't projected on, so their neighbours' counts and shares take in part of that weight.", "The d shell of La is wide enough to take in part of the neighbours' states, so its weight in the filled states and at the Fermi level can be too high.", "The f shell of La is empty in the free atom, so its count is mixed in from other states, and its weight in the filled states and at the Fermi level depends much on the projection.", "These states are calculated without spin–orbit coupling, which would split Ir 5d."], "caution": "The crystal's structure or ground state is in some doubt; see the notes after the results.", "structure": {"origin_choice": 2, "cell": {"a": 8.964, "c": 8.776}, "sites": [["La", "16h", 0, 0.0476, 0.2079], ["Ir", "4a", 0, 0.75, 0.125]], "relaxed_in": "r²SCAN", "starting_structure": "a calculated one, made by putting other elements into a structure from the Materials Project or the Crystallography Open Database and relaxing it with the learned potential PET-OMat"}, "values": {"filled_shells": {"La 5d": {"electrons_per_atom": 2.2, "centre_eV": -1.38, "lower_mark_eV": -3.4, "upper_mark_eV": -0.2}, "La 4f": {"electrons_per_atom": 0.1, "centre_eV": -1.7, "lower_mark_eV": -3.3, "upper_mark_eV": -0.1}, "Ir 5d": {"electrons_per_atom": 7.9, "centre_eV": -3.05, "lower_mark_eV": -3.4, "upper_mark_eV": -2.4}}, "states_at_the_fermi_level_per_eV_per_atom": 0.94, "mean_states_per_eV_per_atom_in_ranges_from_the_fermi_level": {"−1.5 to 0 eV": 1.07, "−0.3 to 0 eV": 1.15, "0 to 0.3 eV": 0.83, "0 to 1.5 eV": 1.51}, "shares_at_the_fermi_level_percent": {"La 5d": 78, "La 4f": 8, "Ir 5d": 3, "the rest": 12}, "states_at_the_fermi_level_per_eV_per_atom_of_its_element": {"La 5d": 0.92, "La 4f": 0.092, "Ir 5d": 0.14}}, "ground_state": {"method": "r²SCAN", "program": "our DFT code", "energy_above_hull_meV_per_atom": 0, "magnetic_order": "ferromagnetic", "kind_of_order_is_decided_in_this_method": false}, "notes_on_the_results": {"notes": ["Within 1.5 eV of the Fermi level the density of states, per eV and atom and averaged over about 0.1 eV, is highest (2.12) at +1.40 eV. Within 1.5 eV of the Fermi level it is lowest (0.41) at the lower end of that range.", "The remaining notes are on the crystal's structure and ground state.", "The magnetic order is undecided, since a rougher run with opposed spins, which are slight within the atomic spheres, ended near or below parallel spins and wasn't followed up. DFT often gives a metal weak moments that the real one lacks, so this one's may not be real."]}, "run_times": {"this_property": ["Our DFT code, r²SCAN single point with density of states (10 atoms, 6×6×6 k-mesh, 11×11×11 k-mesh for the density of states, spin-polarised): 70 s on 16 vCPUs (AMD EPYC)."]}}